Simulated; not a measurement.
{"formula": "Ra2LuAsO6", "space_group": "Fm-3m", "property": "refractive index and optical absorption", "method": {"name": "r²SCAN by independent particles, moved to HSE06's gap, without excitons, local fields, phonons or spin–orbit coupling", "program": "dft", "known_error": "In our tests on 54 crystals with direct gaps over 1.2 eV, it missed the refractive index measured below the gap by 3% on average, while Abbe numbers were about a quarter too high, and absorption near the edge was often only half the measured."}, "notes": ["r²SCAN puts lutetium's filled 4f level too high, so it may form the valence top here or mix into it, where a real crystal's doesn't.", "The remaining notes are on the crystal's structure and ground state.", "Nearly all the compounds of Ra from which the hull is built are copies of like elements' compounds, so a missing competing phase is likelier than usual.", "The gap in r²SCAN is typically 20 to 30% too narrow, by our tests."], "caution": "Some of these results are doubtful; see the notes after them.", "structure": {"cell": {"a": 8.244}, "sites": [["Ra", "8c", 0.25, 0.25, 0.25], ["Lu", "4a", 0, 0, 0], ["As", "4b", 0.5, 0.5, 0.5], ["O", "24e", 0.2713, 0, 0]], "relaxed_in": "r²SCAN", "starting_structure": "a guess, made by putting other elements into a known structure and scaling its cell"}, "values": {"refractive_index_at_long_wavelengths": 2.01, "electronic_permittivity": 4.06, "refractive_index_at_589_nm": 2.05, "abbe_number": 45, "onset_of_direct_absorption_at_1_per_μm_eV": 4.66, "onset_above_band_gap_eV": 0.17, "onset_of_direct_absorption_at_10_per_μm_eV": 5.65, "direct_absorption_at_589_nm_per_μm": 0, "efficiency_of_an_ideal_solar_cell_0.5_μm_thick_by_direct_absorption_percent": 0.0}, "ground_state": {"method": "r²SCAN", "program": "dft", "energy_above_hull_meV_per_atom": 110, "magnetic_order": "none"}, "notes_on_the_results": {"notes": ["Every transition is moved up by 1.10 eV, which makes the least direct gap 4.49 eV, as in HSE06. That is also its band gap.", "The transition across r²SCAN's least direct gap, at Γ, is forbidden or nearly so: its Kane energy 2|p|²/m is under 0.01 eV. The first transition at that point whose mean Kane energy is 1 eV or more lies 0.16 eV higher.", "Up to 11 eV, the mean ε₂, smoothed by 0.1 eV, has peaks of 1.4 at 5.9 eV, 4.9 at 8.4 eV and 6.8 at 10.1 eV.", "Spin–orbit coupling, which is left out, narrows the least direct gap by 0.06 eV, and may move the onsets by as much.", "The onsets share the error of HSE06's gap. In our tests on crystals other than halides to which it gave 4 to 6 eV, HSE06 missed 14 measured band gaps by 0.4 eV on average, nearly always too narrow, and 28 edges of absorption by as much, either way."]}, "run_times": {"this_property": ["HSE06 single point with band energies (10 atoms, 4×4×4 k-mesh, bands at 1 k-point): 9 s on 16 vCPUs (Intel Xeon).", "r²SCAN single point with independent-particle optics, 2 runs (10 atoms, 5×5×5 k-mesh): 9 s (1 k-point for the optics, 32 empty bands) and 57 s (46 empty bands, k·p interpolation between the k-points) on 4 vCPUs (Intel Xeon).", "Together these used 6.8 vCPU-minutes."]}}